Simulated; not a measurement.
{"formula": "V4O7", "space_group": "P-1", "property": "relaxed structure and ground state", "method": {"name": "PBE+U (U = 2.4 eV on V)", "program": "dft", "in_general": "The crystal is relaxed with density functional theory in a plane-wave PAW code, using PBE+U, with spin. That is PBE, a GGA functional, with Dudarev's U of 2.4 eV on V, 2.8 eV on Cr, 3.9 eV on Mn, 3.5 eV on Fe, 3.32 eV on Co, 6.2 eV on Ni, 4.38 eV on Mo and 6.2 eV on W. DFT starts from a learned potential's guess (PET-MAD or PET-OMat) where that lies near the starting structure, and from the starting structure too where the guess goes far. A few collinear magnetic orders are tried wherever a moment survives, and the relaxation keeps the starting symmetry unless such an order, or an order of the orbitals, lowers it. All this is at 0 K, for perfectly ordered crystals, without zero-point energy, spin–orbit coupling or long-range dispersion forces. Each U acts on the metal's d orbitals, made orthogonal to its neighbours' orbitals. The values are those that Wang et al. use (2021, Sci. Rep. 11, 15496), but we refitted V's, Cr's and Fe's to measured enthalpies, since theirs act on other orbitals and are too strong on these. With a U the d electrons can settle in several states. So where a magnetic ion's electrons have a choice of orbitals, or a magnet has little or no gap, the DFT code searches for the lowest state within the cell. Where its orbitals have less symmetry than the crystal, the atoms are free to follow.", "caveats": ["The reference energies of O₂, F₂, Cl₂ and each metal with a U, and most values of U, were fitted to measured formation enthalpies, which may have included this crystal's."]}, "caution": "Some of these results are doubtful; see the notes after them.", "values": {"volume_Å3_per_atom": 10.47, "density_g_per_cm3": 4.55, "formation_energy_eV_per_atom": -2.478, "band_gap_eV": 0.55, "least_direct_gap_eV": 0.61, "magnetic_order": "ferromagnetic", "net_spin_moment_μB_per_formula_unit": 6.0, "largest_atomic_spin_moment_μB": 1.46}, "structure": {"cell": {"a": 5.608, "b": 6.929, "c": 7.042, "alpha": 63.24, "beta": 71.45, "gamma": 76.47}, "sites": [["V", "2i", 0.1917, 0.0969, 0.2568], ["V", "2i", 0.1873, 0.1021, 0.7539], ["V", "2i", 0.2743, 0.6318, 0.5936], ["V", "2i", 0.2785, 0.6269, 0.0882], ["O", "2i", 0.03, 0.1681, 0.015], ["O", "2i", 0.0867, 0.4011, 0.2496], ["O", "2i", 0.164, 0.7724, 0.3025], ["O", "2i", 0.1996, 0.9436, 0.5737], ["O", "2i", 0.3578, 0.3282, 0.5942], ["O", "2i", 0.4056, 0.5256, 0.8492], ["O", "2i", 0.4522, 0.8889, 0.8712]], "relaxed_in": "PBE+U (U = 2.4 eV on V)", "starting_structure": "a measured one from the Crystallography Open Database", "before_relaxation": {"space_group": "P-1", "cell": {"a": 5.514, "b": 6.797, "c": 7.004, "alpha": 63.97, "beta": 70.7, "gamma": 75.46}, "sites": [["V", "2i", 0.1816, 0.0997, 0.2593], ["V", "2i", 0.1856, 0.104, 0.7573], ["V", "2i", 0.2655, 0.6385, 0.5852], ["V", "2i", 0.296, 0.6242, 0.0789], ["O", "2i", 0.0247, 0.1714, 0.0194], ["O", "2i", 0.092, 0.4056, 0.254], ["O", "2i", 0.1695, 0.7746, 0.2974], ["O", "2i", 0.2045, 0.95, 0.5675], ["O", "2i", 0.3571, 0.328, 0.5918], ["O", "2i", 0.3945, 0.5276, 0.8405], ["O", "2i", 0.4582, 0.8896, 0.8714]]}}, "measured": ["Measured at an unlisted temperature: a = 5.514 Å, b = 6.797 Å, c = 7.004 Å, α = 63.97°, β = 70.70° and γ = 75.46° (Marezio et al., Journal of Solid State Chemistry 6, 419, 1973; COD 1528718). The relaxed volume is 4.3% larger. In the measured cell, the relaxed fractional coordinates put every atom within 0.10 Å of its measured place."], "notes_on_the_results": {"notes": ["Relaxed V₄O₇: space group P-1, 22 atoms in the primitive cell, 10.47 Å³ per atom, 4.55 g/cm³", "Neighbours: V1 and V3 have 6 O at 1.92 to 2.16 Å [VO₆ octahedron, uneven bonds, angles 76 to 107°]. V2 and V4 have 6 O at 1.75 to 2.17 Å [VO₆ octahedron, uneven bonds, angles 75 to 110°]. O1 and O4 have 4 V at 1.98 to 2.17 Å. O2, O6 and O7 have 3 V at 1.82 to 2.03 Å. O3 has 4 V (2 at 2.04, 1 at 2.06 and 1 at 2.16 Å). O5 has 3 V (1 at 1.75, 1 at 2.04 and 1 at 2.07 Å). The shortest V–V distance is 2.83 Å.", "Formation energy: −2.478 eV per atom, from V's fitted energy and O₂'s fitted energy.", "Magnetism: ferromagnetic, with a net moment of 6.00 μB per formula unit (μ₀M = 0.607 T). The moments within atomic spheres, whose radii are about 0.4 of each atom's shortest bond and so grow with it, are V1 1.46, V2 0.87, V3 1.45, V4 0.94, O1 −0.04, O2 −0.09, O3 −0.03, O4 −0.04, O5 −0.08, O6 −0.05, O7 −0.05 μB.", "This is the lowest state found from 44 collinear starts. On the structure relaxed from parallel spins, rougher runs with fewer k-points give the states these energies in meV per V, by the share of pairs that are opposed: parallel, 0; none of V1–V2 at 2.83 Å, none of V4–V4 at 2.96 Å, none of V2–V4 at 3.05 Å, all of V1–V3 at 3.06 Å, all of V2–V3 at 3.51 Å, none of V3–V4 at 3.52 Å and none of V1–V4 at 3.75 Å, +4.6; all of V1–V2 at 2.83 Å, none of V4–V4 at 2.96 Å, all of V2–V4 at 3.05 Å, all of V1–V3 at 3.06 Å, all of V2–V3 at 3.51 Å, half of V3–V4 at 3.52 Å and all of V1–V4 at 3.75 Å, +7.0. With each relaxed and with the full k-points, the best other state of short period (all of V1–V2 at 2.83 Å, none of V4–V4 at 2.96 Å, all of V2–V4 at 3.05 Å, none of V1–V3 at 3.06 Å, none of V2–V3 at 3.51 Å, half of V3–V4 at 3.52 Å and all of V1–V4 at 3.75 Å) lies 4.5 meV per V higher. An order that turns over less often, as with two layers up and two down, or unevenly, as with one spin in four, lies closer to parallel spins, at +3.1 meV per V with the full k-points, but isn't counted as the best other state. At least one more order whose period is longer than the shortest in its direction lies closer too, and isn't counted either. The gap depends on that small lead: on the k-points of the final runs in PBE+U, the opposed order at +4.5 meV per V has a gap about 0.4 eV wider than this one's. The list leaves out further states, from +7.3 up.", "Occupations of the d shells' natural orbitals, out of 1 for each spin, with U = 2.4 eV on V: V1, majority 0.97, 0.93, 0.28, 0.24, 0.20 and minority 0.22, 0.19, 0.12, 0.07, 0.06; V2, majority 0.97, 0.37, 0.32, 0.31, 0.25 and minority 0.29, 0.26, 0.18, 0.16, 0.10; V3, majority 0.96, 0.93, 0.29, 0.24, 0.16 and minority 0.22, 0.20, 0.10, 0.07, 0.06; V4, majority 0.98, 0.38, 0.34, 0.32, 0.22 and minority 0.29, 0.26, 0.15 × 2, 0.08.", "These electrons may settle in several states, and this is the lowest that a search found in this cell.", "Band gap (PBE+U): 0.55 eV, indirect, from the zone-boundary point k = (0, 0, 0.5) to the zone-boundary point k = (0.5, 0, 0). Both edges belong to the majority spin. The least direct gap within one spin is 0.61 eV, at the zone-boundary point k = (0, 0, 0.5). Here k is in the reciprocal axes of the conventional cell."]}, "run_times": {"this_calculation": ["The learned potential PET-OMat, first guess at the structure, which DFT may not use (22 atoms): 8 s on 4 vCPUs (Intel Xeon).", "PBE+U single point, 5 runs (22 atoms): from 16 s (36 k-points, spin-polarised, light settings) to 51 s (48 k-points, spin-polarised) on 4 vCPUs (AMD EPYC), summing to 2.5 min.", "PBE+U single point, 56 runs (spin-polarised): from 8 s (22 atoms, 60 k-points, light settings) to 4.7 min (44 atoms, 144 k-points) on 16 vCPUs, summing to 43 min.", "PBE+U search for the lowest filling of the orbitals, 2 runs (22 atoms, 12 k-points, spin-polarised, light settings): 11 to 90 s each on 4 vCPUs (AMD EPYC).", "PBE+U relaxation, 10 runs (spin-polarised): from 2.8 min (22 atoms, 96 k-points, 9 steps) to 13 min (44 atoms, 48 k-points, 9 steps) on 16 vCPUs, summing to 57 min.", "PBE+U single point with band energies, 3 runs (22 atoms, 288 k-points, spin-polarised): from 57 s (bands at 45 k-points) to 2.6 min (bands at 316 k-points) on 16 vCPUs, summing to 4.5 min.", "Together these used 28 vCPU-hours."]}}